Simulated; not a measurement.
{"formula": "Sr2NpHfO6", "space_group": "C2/m", "property": "electric field gradients and quadrupole couplings", "method": {"name": "r²SCAN+U (U = 1 eV on Np)", "program": "dft", "known_error": "In our tests on 74 crystals, none a known magnet or with a U, 83 quadrupole couplings lay typically 10% from the measured ones, but small ones can be far off, and in four salts with nearly degenerate d orbitals Fe's Mössbauer splittings were mostly 1.6 to 3 times too large."}, "notes": ["The gradients are for atoms at rest. Vzz is the tensor's principal value of largest size. A coupling is the size of eQVzz/h, for the isotope's tabulated quadrupole moment Q (Stone, IAEA, INDC(NDS)-0833, 2021). A site's number counts its element's sites in the structure's order.", "Spin–orbit coupling is left out, which can move the gradients at and beside Np and Hf. In our tests it moved some heavy elements' by next to nothing, and Bi's in Bi₂Se₃ by over half.", "The gradients are those of the magnetic state, whose order, uneven filling of the orbitals or slight distortion can give a site a gradient or an asymmetry that the structure's symmetry forbids. Where it makes a site's atoms differ, the largest is given. An NQR line leaves out the hyperfine field of that order, which would split it.", "The remaining notes are on the crystal's structure and ground state.", "The ground state's moments on neptunium are the spins alone, without the orbital moments that spin–orbit coupling brings. The real moments on neptunium, and their order, may be quite different, or they may vanish.", "With spin–orbit coupling a gap in r²SCAN+U is usually too narrow, so it needn't be nearer the real one than the gap without.", "r²SCAN+U can choose the wrong magnetic order, or give one to a crystal that really has none."], "caution": "Some of these results are doubtful; see the notes after them.", "values": {"sites": {"Sr": {"Vzz_1e21_V_per_m2": -5.76, "asymmetry": 0.57, "isotope": "87Sr", "quadrupole_coupling_size_MHz": 42.5, "highest_NQR_line_MHz": 6.89}, "Np": {"Vzz_1e21_V_per_m2": null}, "Hf": {"Vzz_1e21_V_per_m2": -5.15, "asymmetry": 0.05, "isotope": "177Hf", "quadrupole_coupling_size_MHz": 420, "highest_NQR_line_MHz": 89.9}, "O1": {"Vzz_1e21_V_per_m2": 1.02, "asymmetry": 0.94, "Vzz_axis": "along b", "isotope": "17O", "quadrupole_coupling_size_MHz": 0.631, "highest_NQR_line_MHz": 0.169}, "O2": {"Vzz_1e21_V_per_m2": 0.85, "asymmetry": 0.45, "Vzz_axis": "at 76° to its shortest bond (to Hf)", "isotope": "17O", "quadrupole_coupling_size_MHz": 0.524, "highest_NQR_line_MHz": 0.152}}}, "structure": {"cell": {"a": 10.212, "b": 5.956, "c": 5.968, "beta": 125.04}, "sites": [["Sr", "4i", 0.2483, 0, 0.7315], ["Np", "2a", 0, 0, 0], ["Hf", "2d", 0, 0.5, 0.5], ["O", "4i", 0.2598, 0, 0.1611], ["O", "8j", 0.0559, 0.2567, 0.3161]], "relaxed_in": "r²SCAN+U (U = 1 eV on Np)", "starting_structure": "a calculated one from the Open Quantum Materials Database"}, "ground_state": {"method": "r²SCAN+U", "program": "dft", "energy_above_hull_meV_per_atom": 30, "magnetic_order": "antiferromagnetic"}, "notes_on_the_results": {"notes": ["In 10²¹ V/m², Vzz comes out as −17.9 (asymmetry 0.35) at Np. That isn't given as a value, since the f shell may be partly filled, and this calculation can't be relied on for which of its orbitals are filled.", "By Löwdin's projections, O1's p orbital along the axis of Vzz holds 1.66 electrons, and the two across it 1.65 each on average; O2's p orbital along the axis of Vzz holds 1.65 electrons, and the two across it 1.65 each on average. These counts move charge from anions to cations, so they compare only between sites with like neighbours, and to about 0.03 electron. In our tests an imbalance of under 0.2 electron followed the gradient poorly.", "Where the asymmetry is near 1, Vzz's sign and axis say little.", "The remaining notes are on the crystal's structure and ground state.", "The electrons with a U may settle in several states, and this is the lowest that a search found in this cell."]}, "run_times": {"this_property": ["r²SCAN+U single point with electric field gradients (20 atoms, 147 k-points, spin-polarised): 28 s on 16 vCPUs (AMD EPYC).", "r²SCAN+U single point (20 atoms, 147 k-points, spin-polarised): 1.8 min on 16 vCPUs (Intel Xeon).", "Together these used 37 vCPU-minutes."]}}